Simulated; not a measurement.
{"formula": "TiNbAs2", "space_group": "P-3m1", "property": "relaxed structure and formation energy", "method": {"name": "r²SCAN", "program": "dft", "known_error": "On compounds other than oxides and halides in our tests, it missed measured formation enthalpies by 0.06 eV per atom and volumes by 1.6% on average. Its competing phases and elements may have used any of our builds. Put on one zero, their energies agreed within 0.13 meV per atom in nine of ten, but about one magnetic run in fifty ended in another state."}, "notes": ["A learned potential took the relaxation's first steps, and DFT finished it. No distortion of lower symmetry was looked for, except any that an order of spins or orbitals brings, so the crystal may be unstable against one.", "The hull is built from a list of measured and predicted phases of these elements, in the same method. Most of those were relaxed by a learned potential and then loosely by DFT, which in a few left the potential's cell as it was.", "In our tests the cohesive energies of 22 transition metals missed by 0.4 eV per atom on average, and a compound carries its elements' errors in proportion.", "The states at the Fermi level are averaged over about 0.1 eV.", "The formation energy is relative to ω-Ti (lower in r²SCAN than its usual form), bcc Nb and black As (not its usual form).", "Our list of phases has no other structure of this formula, so none was compared.", "r²SCAN can give a metal moments that are too large, or that the real one lacks, and can choose the wrong order."], "caution": "Some of these results are doubtful; see the notes after them.", "values": {"formation_energy_eV_per_atom": -0.843, "energy_above_hull_meV_per_atom": 83, "cohesive_energy_eV_per_atom": 5.06, "band_gap_eV": 0.0, "states_at_fermi_level_per_eV_per_atom": 0.46, "unenhanced_sommerfeld_coefficient_mJ_per_K2_per_mol_of_atoms": 1.08, "density_g_per_cm3": 6.79, "volume_Å3_per_atom": 17.77, "magnetic_order": "antiferromagnetic", "kind_of_order_is_decided_in_this_method": false, "net_moment_μB_per_formula_unit": 0.0, "dimensions_of_bonding": 3, "is_polar": false, "nearest_neighbours_Å": {"Ti–As": 2.6, "Nb–As": 2.64}, "neighbours": {"Ti": "6 As at 2.60 Å and 2 Nb at 3.26 Å [TiAs₆ octahedron, angles 86 to 94°]", "Nb": "6 As at 2.64 Å, 2 Ti at 3.26 Å and 6 Nb at 3.55 Å [NbAs₆ octahedron, angles 85 to 95°]", "As": "3 Ti at 2.60 Å and 3 Nb at 2.64 Å"}, "shortest_distances_of_other_pairs_Å": {"Ti–Ti": 3.55}, "lowest_mixture_of_other_formulas": [{"formula": "NbAs", "space_group": "I4_1md", "share_of_atoms": 0.5, "formation_energy_eV_per_atom": -0.792, "structure_is_from": "the Materials Project"}, {"formula": "TiAs", "space_group": "P6_3/mmc", "share_of_atoms": 0.5, "formation_energy_eV_per_atom": -1.06, "structure_is_from": "the Materials Project"}], "energy_above_that_mixture_meV_per_atom": 83}, "structure": {"cell": {"a": 3.546, "c": 6.526}, "sites": [["Ti", "1a", 0, 0, 0], ["Nb", "1b", 0, 0, 0.5], ["As", "2d", "1/3", "2/3", 0.2454]], "relaxed_in": "r²SCAN", "before_relaxation": {"source": "a calculated one from the Alexandria database", "space_group": "P-3m1", "cell": {"a": 3.458, "c": 6.805}, "sites": [["Ti", "1a", 0, 0, 0], ["Nb", "1b", 0, 0, 0.5], ["As", "2d", "1/3", "2/3", 0.2442]]}}, "notes_on_the_results": {"notes": ["Through its 6 As, Ti shares faces with 2 Nb, edges with 6 Ti, and corners with 12 Nb. Through its 6 As, Nb shares faces with 2 Ti, edges with 6 Nb, and corners with 12 Ti.", "The magnetic order is undecided, since the lowest states are too close to rank with confidence."]}, "run_times": {"relaxation_and_ground_state": ["The learned potential PET-MAD, first guess at the structure, which DFT may not use (4 atoms): 10 s on 4 vCPUs (Intel Xeon).", "r²SCAN single point, 5 runs: from 5 s (4 atoms, 576 k-points, light settings) to 9 s (8 atoms, 288 k-points, spin-polarised, light settings) on 4 vCPUs (AMD EPYC), summing to 36 s.", "r²SCAN single point, 10 runs (spin-polarised): from 8 s (8 atoms, 288 k-points, light settings) to 77 s (16 atoms, 900 k-points) on 16 vCPUs (AMD EPYC), summing to 3.5 min.", "r²SCAN relaxation (4 atoms, 576 k-points, spin-polarised, 7 steps): 25 s on 4 vCPUs (AMD EPYC).", "r²SCAN relaxation, 3 runs (spin-polarised): from 18 s (4 atoms, 3,600 k-points, 5 steps) to 32 s (16 atoms, 140 k-points, 4 steps) on 16 vCPUs (AMD EPYC), summing to 79 s.", "r²SCAN single point with band energies (8 atoms, 648 k-points, bands at 409 k-points, spin-polarised): 41 s on 16 vCPUs (AMD EPYC).", "Together these used 93 vCPU-minutes."]}}